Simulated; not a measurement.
{"formula": "Hf2Rh3Zn2", "space_group": "C2/m", "property": "electric field gradients and quadrupole couplings", "method": {"name": "r²SCAN", "program": "dft", "known_error": "In our tests on 74 crystals, 83 quadrupole couplings of various elements lay typically 10% from the measured ones, and within 25% four times in five, though small ones can be far off."}, "notes": ["The gradients are for atoms at rest. Vzz is the tensor's principal value of largest size. A coupling is the size of eQVzz/h, for the isotope's tabulated quadrupole moment Q (Stone, IAEA, INDC(NDS)-0833, 2021). A site's number counts its element's sites in the structure's order.", "Spin–orbit coupling is left out, which can move the gradients at and beside Hf. In our tests it moved some heavy elements' by next to nothing, and Bi's in Bi₂Se₃ by over half."], "caution": "Some of these results are doubtful; see the notes after them.", "values": {"sites": {"Hf": {"Vzz_1e21_V_per_m2": 17.6, "asymmetry": 0.14, "isotope": "177Hf", "quadrupole_coupling_size_MHz": 1435, "highest_NQR_line_MHz": 307}, "Rh1": {"Vzz_1e21_V_per_m2": -6.66, "asymmetry": 0.16}, "Rh2": {"Vzz_1e21_V_per_m2": 2.96, "asymmetry": 0.22}, "Zn": {"Vzz_1e21_V_per_m2": -5.66, "asymmetry": 0.59, "Vzz_axis": "at 20° to its shortest bond (to Rh)", "isotope": "67Zn", "quadrupole_coupling_size_MHz": 16.7, "highest_NQR_line_MHz": 4.73}}}, "structure": {"cell": {"a": 7.814, "b": 4.491, "c": 7.398, "beta": 120.21}, "sites": [["Hf", "4i", 0.2533, 0, 0.8342], ["Rh", "2a", 0, 0, 0], ["Rh", "4i", 0.4589, 0, 0.2619], ["Zn", "4i", 0.1942, 0, 0.4001]], "relaxed_in": "r²SCAN", "starting_structure": "a calculated one from the Alexandria database"}, "ground_state": {"method": "r²SCAN", "program": "dft", "energy_above_hull_meV_per_atom": 72, "magnetic_order": "none"}, "notes_on_the_results": {"notes": ["At Hf, Rh1 and Rh2, a coarser mesh of k-points may change the gradient by up to a quarter, or by 0.04 × 10²¹ V/m² where it is small."]}, "run_times": {"this_property": ["r²SCAN single point with electric field gradients, 2 runs (7 atoms): 22 s (1,728 k-points) and 46 s (3,564 k-points) on 16 vCPUs (AMD EPYC)."]}}